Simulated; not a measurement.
{"formula": "P4S3", "space_group": "Pnma", "property": "relaxed structure and ground state", "method": {"name": "PBE", "program": "VASP 6.6.1", "in_general": "The crystal is relaxed with density functional theory in VASP, a plane-wave PAW code, using PBE, a GGA functional, with spin. DFT starts from a learned potential's guess (PET-MAD or PET-OMat) where that lies near the starting structure, and from the starting structure too where the guess goes far. A few collinear magnetic orders are tried wherever a moment survives, and the relaxation keeps the starting symmetry unless such an order lowers it. All this is at 0 K, for perfectly ordered crystals, without zero-point energy, spin–orbit coupling, a Hubbard U or long-range dispersion forces. VASP gives the energies, forces and stresses, and our own optimiser moves the atoms and the cell, with the stress corrected for the finite cutoff."}, "caution": "Some of these results are doubtful; see the notes after them.", "structure": {"cell": {"a": 11.401, "b": 10.365, "c": 16.375}, "sites": [["P", "4c", 0.0377, 0.25, 0.0175], ["P", "4c", 0.0608, 0.25, 0.2187], ["P", "4c", 0.1816, 0.25, 0.6874], ["P", "4c", 0.4763, 0.25, 0.9558], ["P", "8d", 0.022, 0.1411, 0.7314], ["P", "8d", 0.2126, 0.1409, 0.163], ["S", "4c", 0.1615, 0.25, 0.5596], ["S", "4c", 0.434, 0.25, 0.3746], ["S", "8d", 0.0667, 0.5939, 0.3772], ["S", "8d", 0.1516, 0.0939, 0.0454]], "relaxed_in": "PBE", "starting_structure": "a calculated one from the Materials Project", "before_relaxation": {"space_group": "Pnma", "cell": {"a": 10.702, "b": 9.864, "c": 14.258}, "sites": [["P", "4c", 0.0228, 0.25, 0.0097], ["P", "4c", 0.0797, 0.25, 0.2358], ["P", "4c", 0.208, 0.25, 0.6789], ["P", "4c", 0.4683, 0.25, 0.965], ["P", "8d", 0.048, 0.137, 0.7428], ["P", "8d", 0.2301, 0.1366, 0.16], ["S", "4c", 0.1651, 0.25, 0.5357], ["S", "4c", 0.4315, 0.25, 0.3595], ["S", "8d", 0.0634, 0.5868, 0.3724], ["S", "8d", 0.1475, 0.0875, 0.0318]]}}, "values": {"volume_Å3_per_atom": 34.55, "density_g_per_cm3": 1.51, "formation_energy_eV_per_atom": -0.166, "band_gap_eV": 2.81, "least_direct_gap_eV": 2.81, "magnetic_order": "none"}, "notes_on_the_results": {"notes": ["Relaxed P₄S₃: space group Pnma, 56 atoms in the primitive cell, 34.55 Å³ per atom, 1.51 g/cm³", "Neighbours: P1 and P4 have 3 S at 2.12 to 2.13 Å. P2, P3, P5 and P6 have 1 S at 2.10 to 2.11 Å and 2 P at 2.26 Å. S1, S2, S3 and S4 have 2 P at 2.10 to 2.13 Å (103° apart).", "The strongest bonds, judged by their lengths, form separate P₄S₃ groups, and the shortest contact between those is S–S at 4.16 Å.", "DFT ends in this structure both from the starting structure and from a learned potential's guess.", "Formation energy: −0.166 eV per atom, from black P (space group Cmce; measured enthalpies usually start from red P or else from white P, which lies higher) and orthorhombic S₈ (space group Fddd).", "Magnetism: no moments survive from a start with parallel spins.", "Band gap (PBE): 2.81 eV, direct, at Γ."], "on_the_method": {"caveats": ["Its layers, chains or molecules are all but unbound in this functional, so its volume probably depends on where the relaxation stopped."]}}, "run_times": {"this_calculation": ["The learned potential PET-MAD, first guess at the structure, which DFT may not use (56 atoms): 13 s on 4 vCPUs (Intel Xeon).", "VASP, PBE single point, 2 runs (56 atoms, 4 k-points, spin-polarised, light settings): 2.5 to 2.7 min each on 32 vCPUs (Intel Xeon).", "The learned potential PET-OMat, finite-difference Hessian to precondition DFT's relaxation, 6 runs (56 atoms): 11 to 19 s each on 4 vCPUs (Intel Xeon), summing to 78 s.", "VASP, PBE relaxation, 6 runs (56 atoms): from 6.5 min (2 k-points, 5 steps) to 25 min (4 k-points, 12 steps) on 32 vCPUs, summing to 1.8 h.", "VASP, PBE single point with band energies (56 atoms, 8 k-points, bands at 37 k-points): 13 min on 32 vCPUs (Intel Xeon).", "Together these used 67 vCPU-hours."]}}